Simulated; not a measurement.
{"formula": "Ti4MnCo5", "space_group": "P4/mmm", "property": "magnetic ground state among collinear orders", "method": {"name": "r²SCAN", "program": "dft", "known_error": "On metals of V to Ni other than oxides and halides in our tests, it told rightly whether a magnet has a net moment or is an antiferromagnet in 82 of 96, made strong magnets' net moments 14% too large on average, and gave moments to 13 of 22 that have no magnetic order. Its competing phases and elements may have used any of our builds. Put on one zero, their energies agreed within 0.13 meV per atom in nine of ten, but about one magnetic run in fifty ended in another state."}, "notes": ["The moments are spins alone, and a site's is that within a sphere whose radius is about 0.4 of its atom's shortest bond.", "A label such as Ti1 counts that element's sites, in the structure's order.", "The polarisation is averaged over about 0.1 eV.", "Moments that are too large can reverse the polarisation's sign, as they do in iron.", "r²SCAN puts the magnetic metals Cr, Fe and Co too low in energy beside many of their compounds, so one that has been made can seem unstable, most of all where that element is among its competing phases.", "In our tests r²SCAN made most magnetic metals' net moments too large, a few by over half. A weak moment can be several times too large, and even a large one may not be real."], "caution": "Some of these results are doubtful; see the notes after them.", "structure": {"cell": {"a": 2.978, "c": 14.717}, "sites": [["Ti", "2g", 0, 0, 0.1934], ["Ti", "2g", 0, 0, 0.3978], ["Mn", "1a", 0, 0, 0], ["Co", "1d", 0.5, 0.5, 0.5], ["Co", "2h", 0.5, 0.5, 0.099], ["Co", "2h", 0.5, 0.5, 0.2973]], "relaxed_in": "r²SCAN", "starting_structure": "a calculated one from the Alexandria database"}, "values": {"magnetic_order": "ferromagnetic", "kind_of_order_is_decided_in_this_method": true, "net_moment_μB_per_formula_unit": 7.79, "magnetisation_T": 0.7, "site_moments_μB": {"Ti1": -0.36, "Ti2": -0.32, "Mn": 3.55, "Co1": 1.41, "Co2": 1.38, "Co3": 1.36}, "spin_polarisation_at_fermi_level_percent": 64, "list_of_orders": [{"order": "parallel spins", "energy_meV_per_magnetic_atom": 0}, {"order": "spins opposed in none of the Co2–Mn pairs at 2.56 Å, all of the Co2–Co3 pairs at 2.92 Å and none of the Co1–Co3 pairs at 2.98 Å", "energy_meV_per_magnetic_atom": 20}, {"order": "spins opposed in none of the Co2–Mn pairs at 2.56 Å, half of the Co2–Co3 pairs at 2.92 Å and half of the Co1–Co3 pairs at 2.98 Å", "energy_meV_per_magnetic_atom": 29}, {"order": "spins opposed in all of the Co2–Mn pairs at 2.56 Å, none of the Co2–Co3 pairs at 2.92 Å and all of the Co1–Co3 pairs at 2.98 Å", "energy_meV_per_magnetic_atom": 227}]}, "ground_state": {"method": "r²SCAN", "program": "dft", "energy_above_hull_meV_per_atom": 19}, "notes_on_the_results": {"notes": ["By their coarse meshes of k-points, the list's energies can be several meV off.", "The opposed moments on Ti are too small to count in the order's name, and over 0.5 μB they would make it ferrimagnetic.", "This is the lowest state found from 27 collinear starts. The list's distances and energies, per Mn or Co atom, are from rougher runs with fewer k-points, on the structure relaxed from parallel spins. With the two compared states relaxed and with the full k-points, the best other state lies 16.6 meV per Mn or Co atom higher. The list leaves out further states, from +41 up."]}}